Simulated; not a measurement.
{"formula": "ZrAg", "space_group": "P4/nmm", "property": "relaxed structure and ground state", "method": {"name": "PBE", "program": "dft", "in_general": "The crystal is relaxed with density functional theory in a plane-wave PAW code, using PBE, a GGA functional, with spin. DFT starts from a learned potential's guess (PET-MAD or PET-OMat) where that lies near the starting structure, and from the starting structure too where the guess goes far. A few collinear magnetic orders are tried wherever a moment survives, and the relaxation keeps the starting symmetry unless such an order lowers it. All this is at 0 K, for perfectly ordered crystals, without zero-point energy, spin–orbit coupling, a Hubbard U or long-range dispersion forces."}, "structure": {"origin_choice": 2, "cell": {"a": 3.495, "c": 6.643}, "sites": [["Zr", "2c", 0.25, 0.25, 0.1429], ["Ag", "2c", 0.25, 0.25, 0.6148]], "relaxed_in": "PBE", "starting_structure": "a measured one from the Crystallography Open Database", "before_relaxation": {"space_group": "P4/nmm", "origin_choice": 2, "cell": {"a": 3.468, "c": 6.603}, "sites": [["Zr", "2c", 0.25, 0.25, 0.145], ["Ag", "2c", 0.25, 0.25, 0.605]]}}, "values": {"volume_Å3_per_atom": 20.29, "density_g_per_cm3": 8.15, "formation_energy_eV_per_atom": -0.137, "band_gap_eV": 0.0, "magnetic_order": "none"}, "measured": ["Measured at an unlisted temperature: a = 3.468 Å and c = 6.603 Å (Acta Chemica Scandinavica, 1952; COD 1509569). The relaxed volume is 2.2% larger. In the measured cell, the relaxed fractional coordinates put every atom within 0.07 Å of its measured place."], "notes_on_the_results": {"notes": ["Relaxed ZrAg: space group P4/nmm, 4 atoms in the primitive cell, 20.29 Å³ per atom, 8.15 g/cm³", "Neighbours: Zr has 6 Ag (4 at 2.95, 1 at 3.13 and 1 at 3.51 Å) and 8 Zr (4 at 3.12 and 4 at 3.50 Å). Ag has 4 Ag at 2.90 Å and 6 Zr (4 at 2.95, 1 at 3.13 and 1 at 3.51 Å) [4 more Ag at 3.50 Å].", "Formation energy: −0.137 eV per atom, from hcp Zr (space group P6_3/mmc) and fcc Ag (space group Fm-3m).", "Magnetism: no moments. No lower state came from starting with parallel spins.", "Band gap (PBE): none, so it is a metal. The density of states at the Fermi level, averaged over about 0.1 eV, is 0.59 per eV per atom."]}, "run_times": {"this_calculation": ["PBE single point, 4 runs (4 atoms): from 4 s (128 k-points, spin-polarised) to 5 s (384 k-points, spin-polarised, light settings) on 4 vCPUs (AMD EPYC), summing to 19 s.", "PBE relaxation, 2 runs (4 atoms): 8 s (486 k-points, 6 steps) and 19 s (2,560 k-points, 5 steps) on 4 vCPUs (AMD EPYC).", "PBE single point with band energies (4 atoms, 512 k-points, bands at 242 k-points): 8 s on 4 vCPUs (AMD EPYC).", "Together these used 3.6 vCPU-minutes."]}}